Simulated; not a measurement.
{"formula": "BaAg2(CO3)2", "space_group": "P-3", "property": "relaxed structure and formation energy", "method": {"name": "r²SCAN+rVV10", "program": "dft", "known_error": "On layered crystals in our tests, it missed measured formation enthalpies by 0.08 eV per atom and volumes by 1.9% on average. Its competing phases and elements may have used any of our builds. Put on one zero, their energies agreed within 0.13 meV per atom in nine of ten, but about one magnetic run in fifty ended in another state."}, "notes": ["A learned potential took the relaxation's first steps, and DFT finished it. No distortion of lower symmetry was looked for, except any that an order of spins or orbitals brings, so the crystal may be unstable against one.", "The hull is built from a list of measured and predicted phases of these elements, in the same method. Most of those were relaxed by a learned potential and then loosely by DFT, which in a few left the potential's cell as it was.", "In our tests the cohesive energies of 22 transition metals missed by 0.4 eV per atom on average, and a compound carries its elements' errors in proportion.", "Our list of phases has no other structure of this formula, so none was compared.", "r²SCAN+rVV10 puts Cu's and Ag's filled d levels too high, so such a compound's gap is typically 0.8 to 1.5 eV too narrow, and can close."], "caution": "Some of these results are doubtful; see the notes after them.", "values": {"formation_energy_eV_per_atom": -1.49, "energy_above_hull_meV_per_atom": 121, "cohesive_energy_eV_per_atom": 5.22, "band_gap_eV": 2.74, "gap_is_direct": false, "least_direct_gap_eV": 3.37, "density_g_per_cm3": 4.76, "volume_Å3_per_atom": 14.99, "magnetic_order": "none", "dimensions_of_bonding": 2, "is_polar": false, "nearest_neighbours_Å": {"C–O": 1.29, "Ag–O": 2.27, "Ba–O": 2.64}, "neighbours": {"Ag": "3 O at 2.27 Å and 1 C at 2.79 Å [AgO₃C, with angles of 96 and 119°; 3 more C at 3.22 Å]", "Ba": "6 O at 2.64 Å [BaO₆ octahedron]", "C": "3 O at 1.29 Å and 1 Ag at 2.79 Å", "O": "1 C at 1.29 Å, 1 Ag at 2.27 Å (C–O–Ag 127°) and 1 Ba at 2.64 Å"}, "shortest_distances_of_other_pairs_Å": {"Ag–Ba": 3.68}, "lowest_mixture_of_other_formulas": [{"formula": "Ag2CO3", "space_group": "P2_1/m", "share_of_atoms": 0.545, "formation_energy_eV_per_atom": -0.874, "structure_is_from": "the Materials Project"}, {"formula": "BaCO3", "space_group": "Pnma", "share_of_atoms": 0.455, "formation_energy_eV_per_atom": -2.494, "structure_is_from": "the Materials Project"}], "energy_above_that_mixture_meV_per_atom": 121}, "structure": {"cell": {"a": 5.559, "c": 6.161}, "sites": [["Ag", "2d", "1/3", "2/3", 0.2919], ["Ba", "1a", 0, 0, 0], ["C", "2d", "1/3", "2/3", 0.7444], ["O", "6g", 0.1117, 0.4261, 0.7451]], "relaxed_in": "r²SCAN+rVV10", "before_relaxation": {"source": "a calculated one from the Alexandria database", "space_group": "P-3", "cell": {"a": 5.592, "c": 6.939}, "sites": [["Ag", "2d", "1/3", "2/3", 0.2896], ["Ba", "1a", 0, 0, 0], ["C", "2d", "1/3", "2/3", 0.7586], ["O", "6g", 0.1124, 0.4238, 0.7598]]}}, "notes_on_the_results": {"notes": ["In a separate calculation of its elastic constants at 0 K, a strain lowered the structure's energy, so it came out mechanically unstable. These values are for it undistorted.", "Through its 3 O, Ag shares corners with 3 Ba and 3 C. Through its 6 O, Ba shares corners with 6 Ag and 6 C. Through its 3 O, C shares corners with 3 Ag and 3 Ba.", "The strongest bonds, judged by their lengths, form layers, and the shortest contact between those is Ag–C at 2.79 Å. The longer bonds between the layers would make it count as three-dimensional if all were about 0.1 Å shorter, so calling it layered says little about how firmly the layers hold.", "The formation energy is relative to fcc Ag, bcc Ba, graphite and O₂ molecules.", "No moments survive from a start with parallel spins.", "The band gap is indirect, from L to Γ. The least direct gap lies at Γ."]}, "run_times": {"relaxation_and_ground_state": ["The learned potential PET-MAD, first guess at the structure, which DFT may not use (11 atoms): 21 s on 4 vCPUs (AMD EPYC).", "r²SCAN+rVV10 single point (11 atoms, 4×4×4 k-mesh, spin-polarised): 10 s on 4 vCPUs (AMD EPYC).", "r²SCAN+rVV10 relaxation (11 atoms, 4×4×4 k-mesh, 9 steps): 18 s on 4 vCPUs (AMD EPYC).", "r²SCAN+rVV10 relaxation (11 atoms, 294 k-points, 2 steps): 7 s on 16 vCPUs (AMD EPYC).", "r²SCAN+rVV10 single point with band energies (11 atoms, 4×4×4 k-mesh, bands at 89 k-points): 7 s on 16 vCPUs (AMD EPYC).", "r²SCAN+rVV10 single point with band energies (11 atoms, 4×4×4 k-mesh, bands at 25 k-points): 9 s on 4 vCPUs (AMD EPYC).", "Together these used 7.6 vCPU-minutes."]}}